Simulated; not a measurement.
{"formula": "K2Ga3", "space_group": "I4/mmm", "property": "spin–orbit splittings at the band edges", "method": {"name": "r²SCAN with spin–orbit coupling", "program": "dft", "known_error": "In our tests on 11 semiconductors with no atom heavier than tellurium, r²SCAN's split-off energies were typically 5% under the measured ones (in Carrier and Wei, arXiv:cond-mat/0403409), while its gaps are usually too narrow, and its spin splittings have had only one test against measurement (Sakano et al., arXiv:1205.3005)."}, "notes": ["The bands, and so the gap, were made self-consistent with spin–orbit coupling, with no atom moved.", "The crystal has an inversion, which with time reversal keeps every level twofold, so no band's spins are split.", "Coordinates of k are in the reciprocal axes of the conventional cell."], "structure": {"cell": {"a": 6.1, "c": 14.677}, "sites": [["K", "4d", 0, 0.5, 0.25], ["K", "4e", 0, 0, 0.3907], ["Ga", "4e", 0, 0, 0.1387], ["Ga", "8i", 0.2943, 0, 0]], "relaxed_in": "r²SCAN", "starting_structure": "a calculated one from the Materials Project"}, "values": {"r²SCAN_gap_without_the_coupling_eV": 0.54, "r²SCAN_gap_with_the_coupling_eV": 0.54, "valence_top_at": "zone-boundary point k = (0.5, 0.5, 0.5)", "conduction_bottom_at": "near k = (0.58, 0.42, 0)", "valence_spin_splitting_meV": 0, "valence_spin_splitting_coefficient_α_eV_Å": 0, "conduction_spin_splitting_meV": 0, "conduction_spin_splitting_coefficient_α_eV_Å": 0}, "ground_state": {"method": "r²SCAN", "program": "dft", "energy_above_hull_meV_per_atom": 0, "magnetic_order": "none"}, "notes_on_the_results": {"notes": ["Without the coupling, neither edge is a threefold level that lies clear of the other bands, so no split-off energy is given.", "The remaining notes are on the crystal's structure and ground state.", "At its size, the gap in r²SCAN is typically 20 to 40% too narrow, by our tests, and can be under half the real one."]}, "run_times": {"this_property": ["r²SCAN+SOC single point with band energies (10 atoms, 75 k-points, with a search for the band edges over many further k-points): 9 s on 16 vCPUs (AMD EPYC)."]}}